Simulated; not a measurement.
{"subject": "A step of wet etching: the Si–H bond of SiH(GeH₃)₂–H, attacked in water by HF with H₃O⁺, with 3 further water molecules", "context": "The cluster is a free molecule that stands for one site of SiGe, with no lattice to hold it. The etchant is met in acidified HF. Clusters and etchants are crossed systematically, so this needn't be a workable etch, and one step's rate isn't a film's etch rate.", "cluster_smiles": "[GeH3][SiH:1]([GeH3])[H:2]", "etchant_smiles": "[FH:3].[OH3+]", "numbered_atoms": "1 is the centre, 2 leaves it, and 3 or an atom like it attacks. Protons on N, O, S and halogens are free to move, so the names are of the starting forms.", "total_charge": 1, "method": {"search": "A learned potential (OrbMol-v2), with a correction for the solvent that we fitted to DFT, searched at random for the complexes, intermediates and saddles, with protons passing directly or by way of the other molecules. It kept only paths on which the named etchant breaks the named bond, though a water may bind the centre too, and which leave the cluster's other bonds whole. So an attack by another of the molecules, on another bond or on a capping group may be faster. Most of that search ran on a quicker network that we taught to copy the potential, which then refined the lowest. All structures are closed shells, so no path by way of radicals, or of the solid's own electrons and holes, was searched.", "structures_and_vibrations": "B3LYP-D4 in PySCF, in a C-PCM continuum of water with SMD's radii (but at least 2 Å for metals), then converged the lowest candidates, followed each saddle downhill to both its ends by relaxations in short steps, and gave the vibrations, by differences of its forces. Its basis is def2-SVP on H to F, and def2-TZVP on heavier atoms without the main groups' f functions, with diffuse functions on N, chalcogens and halogens. Every structure, vibration and energy here is from DFT or beyond. ", "energies": "Final energies are single points by PySCF, in the def2-TZVPD basis with density fitting, in SMD's continuum of water at 25 °C, with SMD18's radii for Br and I and at least 2 Å for each metal. Elements past Kr have def2's scalar-relativistic core potentials, and there is no other relativity, no spin–orbit coupling and no counterpoise correction. The second continuum is C-PCM, with 1.2 times the van der Waals radii (1.32 Å for H, and at least 2.4 Å for metals) and no surface tensions. The values in a vacuum are on the same structures. There most ions with two or more negative charges don't bind their last electrons, which only the basis holds in. CCSD(T) is a composite estimate of its basis limit in a vacuum, with ωB97M-V's solvation energy added: Hartree–Fock in quadruple zeta, MP2's correlation extrapolated from triple and quadruple zeta (both by PySCF), and Psi4's DLPNO-CCSD(T) less its local MP2 in triple zeta, with its normal cut-offs, but for a tight one on pairs and looser ones on triples. The bases are jun-cc-pV(n+d)Z for H, B to F and Al to Cl, cc-pwCVnZ for the d block, and aug-cc-pwCVnZ less its highest diffuse shell for the heavier p block, with core potentials from Cu on. The d block's outer cores and the heavier p block's d shells are correlated, and other cores are frozen. On 14 small reactions of ours, the local approximation was 0.014 eV (0.6% of their mean size) from canonical CCSD(T) on average, and at most 0.04 eV (3%), and bound every complex a little too weakly.", "charges_and_bond_orders": "Charges, Wiberg's bond orders (both in intrinsic atomic orbitals) and frontier levels are ωB97M-V's in SMD. Atoms are numbered by their lines in that point's own structure, and angles are in degrees.", "free_energies": "A free energy adds to each method's energy the zero-point and thermal terms of a rigid rotor and harmonic oscillator, with Grimme's free-rotor entropy for soft modes, at 1 mol/L. Each state is the lowest arrangement that was found for it, with no symmetry number or entropy of conformers, so values are for one bond. Changes of conformer and of hydrogen bonds, the moves of protons away from an intermediate's centre or within the reactants' and products' complexes, and a metal's uptake of water are all taken to be fast.", "barriers_and_rates": "The barrier is the largest rise in free energy along the path, from the separate reactants, their complex, or any intermediate that is reached before that rise's top. B3LYP-D4, with estimated thermal terms, judges which minima off the path are so reached. But where such a minimum seemed deep enough to raise the barrier, and its way in lay within about 30 kJ/mol of that top, ωB97M-V at 25 °C settles it for all methods. Every method's barrier is along the path that is lowest by ωB97M-V, which needn't be its own lowest. Rates are Eyring's, with no tunnelling or recrossing. The continuum is that of pure water at 25 °C at every temperature, which is a rough stand-in for a hot or concentrated bath, and its own entropy is counted in the energy. Bringing molecules together costs a gas's entropy here, so a barrier from the separate reactants probably grows too fast with temperature, by roughly 15 kJ/mol in 100 K, and these rates give no reliable activation energy."}, "known_errors": "These calculations missed their check against measurements, in every method. On 31 measured rates of molecules in water, ωB97M-V's barriers are 13 kJ/mol (17%) off on average, which is over a hundredfold in rate. It orders 49 of 53 clearly different pairs of molecules' rates rightly, but its differences are about as far off as the measured ones are large. Against 19 etch rates of Si, Ge and their compounds, each taken as one site's barrier, it's 27 kJ/mol (30%) off, and orders only 16 of 21 clear pairs rightly, so it doesn't predict selectivities. Its 22 activation energies are 30 kJ/mol (51%) too low on average. No molecule tested an oxidation, fluoride's attack on Si, or any bond of Si or Ge but Si–O, and nothing tested HfO₂, ZrO₂, a low-k film or any III–V compound but AlN. For Si–Si and Si–H bonds, ωB97M-V's barriers are 4 kJ/mol (5%) off on average against five etch rates of silicon, in baths with no oxidant. In our own tests, three new searches in place of the one, with an earlier and less thorough way of following them up, moved 102 barriers by 4 kJ/mol (6%) on average, 13 of them by over 10, and by at most 26. Converging and vibrating the structures again in a triple-zeta basis on every atom moved 21 smaller cases' barriers by 1.2 kJ/mol (1.4%) on average, and by at most 4. The forces leave out the grid's response. Adding it, on a finer grid, moved 34 structures' free energies by 0.3 kJ/mol on average (0.4% of a typical barrier), and by at most 3.", "separate_reactants": {"about": "The zero of every level is the cluster alone at 1 mol/L, and the etchant together with its waters at 1 mol/L, each in the continuum. That leaves out the coming together of HF and H₃O⁺ from a dilute bath, whose free energy is +21 kJ/mol by ωB97M-V at 1 mol/L, from three waters round each.", "cluster": {"centre": "Si2", "centre's_charge": 0.28, "centre's_neighbours": [{"atoms": "Si2–H7", "group": "H, which leaves", "length_ang": 1.488, "bond_order": 0.96, "charge": -0.12}, {"atoms": "Si2–Ge1", "group": "GeH₃", "length_ang": 2.391, "bond_order": 1.0, "charge": 0.23, "angle_from_the_leaving_atom": 110}, {"atoms": "Si2–Ge3", "group": "GeH₃", "length_ang": 2.39, "bond_order": 1.0, "charge": 0.23, "angle_from_the_leaving_atom": 110}, {"atoms": "Si2–H8", "group": "H", "length_ang": 1.488, "bond_order": 0.96, "charge": -0.12, "angle_from_the_leaving_atom": 108}], "highest_filled_eV": -9.557, "lowest_empty_eV": 1.316}, "etchant_with_its_waters": {"molecules": "HF + H₃O⁺ + 3 H₂O", "highest_filled_eV": -12.274, "imaginary_modes_counted_as_real_per_cm": ["30i"]}}, "mechanism": "direct: no adduct of the new group was found to lie on the path", "lowest_path_found": [{"point": "the reactants' complex", "molecules": "Ge₂SiH₈ + HF + H₃O⁺ + 3 H₂O", "free_energy_at_25_C_kJ_per_mol": {"ωB97M-V": 30.1, "PBE0-D3(BJ)": 26.5, "r²SCAN-D4": 30.1, "LC-ωPBE-D3(BJ)": 27.2, "ωB97M-V in C-PCM": 49.1}, "energy_without_thermal_terms_by_ωB97M-V_kJ_per_mol": -24.3, "centre": "Si2", "centre's_charge": 0.28, "centre's_neighbours": [{"atoms": "Si2–H4", "group": "H, which leaves", "length_ang": 1.485, "bond_order": 0.96, "charge": -0.12}, {"atoms": "Si2–Ge1", "group": "GeH₃", "length_ang": 2.392, "bond_order": 1.0, "charge": 0.23, "angle_from_the_leaving_atom": 110}, {"atoms": "Si2–Ge3", "group": "GeH₃", "length_ang": 2.389, "bond_order": 1.0, "charge": 0.23, "angle_from_the_leaving_atom": 109}, {"atoms": "Si2–H13", "group": "H", "length_ang": 1.488, "bond_order": 0.96, "charge": -0.11, "angle_from_the_leaving_atom": 108}]}, {"point": "saddle 1", "what": "Between the two ends of its descents, Si2–F5 forms, Si2–H4 breaks, H17 moves from F5 to O8, H22 moves from O7 to H4 and H24 moves from O8 to O9.", "unstable_mode_per_cm": "906i", "that_mode_mostly_changes": ["H4–H22", "O7–H22"], "free_energy_at_25_C_kJ_per_mol": {"ωB97M-V": 100.6, "PBE0-D3(BJ)": 97.5, "r²SCAN-D4": 89.7, "LC-ωPBE-D3(BJ)": 102.7, "ωB97M-V in C-PCM": 114.0}, "energy_without_thermal_terms_by_ωB97M-V_kJ_per_mol": 48.0, "centre": "Si2", "centre's_charge": 0.58, "centre's_neighbours": [{"atoms": "Si2–H4", "group": "H, which leaves", "length_ang": 1.701, "bond_order": 0.45, "charge": -0.26}, {"atoms": "Si2–Ge1", "group": "GeH₃", "length_ang": 2.389, "bond_order": 0.96, "charge": 0.23, "angle_from_the_leaving_atom": 84}, {"atoms": "Si2–Ge3", "group": "GeH₃", "length_ang": 2.394, "bond_order": 0.96, "charge": 0.2, "angle_from_the_leaving_atom": 87}, {"atoms": "Si2–F5", "group": "F", "length_ang": 1.818, "bond_order": 0.35, "charge": -0.62, "hydrogen_bonds_accepted": 1, "angle_from_the_leaving_atom": 179}, {"atoms": "Si2–H13", "group": "H", "length_ang": 1.483, "bond_order": 0.92, "charge": -0.15, "angle_from_the_leaving_atom": 88}], "other_changing_bonds": [{"atoms": "H4–H22", "length_ang": 1.061, "bond_order": 0.32}, {"atoms": "O7–H22", "length_ang": 1.172, "bond_order": 0.47}, {"atoms": "O8–H24", "length_ang": 1.099, "bond_order": 0.54}, {"atoms": "O9–H24", "length_ang": 1.356, "bond_order": 0.29}]}, {"point": "the products' complex", "molecules": "Ge₂SiH₇F + H₃O⁺ + H₂ + 3 H₂O", "free_energy_at_25_C_kJ_per_mol": {"ωB97M-V": -35.2, "PBE0-D3(BJ)": -21.2, "r²SCAN-D4": -25.8, "LC-ωPBE-D3(BJ)": -28.5, "ωB97M-V in C-PCM": -21.3}, "energy_without_thermal_terms_by_ωB97M-V_kJ_per_mol": -72.3, "centre": "Si2", "centre's_charge": 0.78, "centre's_neighbours": [{"atoms": "Si2–H4", "group": "H₂, which leaves", "length_ang": 3.197, "bond_order": 0, "charge": 0.0}, {"atoms": "Si2–Ge1", "group": "GeH₃", "length_ang": 2.399, "bond_order": 0.97, "charge": 0.21}, {"atoms": "Si2–Ge3", "group": "GeH₃", "length_ang": 2.399, "bond_order": 0.97, "charge": 0.21}, {"atoms": "Si2–F5", "group": "F", "length_ang": 1.661, "bond_order": 0.58, "charge": -0.58, "hydrogen_bonds_accepted": 1}, {"atoms": "Si2–H13", "group": "H", "length_ang": 1.484, "bond_order": 0.93, "charge": -0.14}]}], "barrier": {"at_25_C_kJ_per_mol": {"ωB97M-V": 100.6, "PBE0-D3(BJ)": 97.5, "r²SCAN-D4": 89.7, "LC-ωPBE-D3(BJ)": 102.7, "ωB97M-V in C-PCM": 114.0}, "range_over_the_methods_kJ_per_mol": 24.3, "that_range_as_percent_of_ωB97M-V's_barrier": 24, "by_ωB97M-V_it_runs": "from the separate reactants to saddle 1", "its_parts_by_ωB97M-V_kJ_per_mol": {"energy_in_a_vacuum": 59.9, "the_continuum": -11.9, "zero_point_energy": 0.7, "thermal_enthalpy": 1.4, "minus_T_times_entropy": 50.4}, "the_same_rise_by_the_structures'_B3LYP-D4_kJ_per_mol": 114.3}, "rates": [{"celsius": 25, "barrier_by_ωB97M-V_kJ_per_mol": 100.6, "log10_of_the_rate_per_second_with_1_mol_per_L_of_etchant_with_its_parts_together": {"ωB97M-V": -4.8, "PBE0-D3(BJ)": -4.3, "r²SCAN-D4": -2.9, "LC-ωPBE-D3(BJ)": -5.2, "ωB97M-V in C-PCM": -7.2}}, {"celsius": 80, "barrier_by_ωB97M-V_kJ_per_mol": 110.5, "log10_of_the_rate_per_second_with_1_mol_per_L_of_etchant_with_its_parts_together": {"ωB97M-V": -3.5, "PBE0-D3(BJ)": -3.0, "r²SCAN-D4": -1.9, "LC-ωPBE-D3(BJ)": -3.8, "ωB97M-V in C-PCM": -5.5}}], "net_reaction": {"about": "That bond's reaction with the neutral reagent, between separate molecules in the continuum with no explicit water, each at 1 mol/L but for water, which is pure. Against eight measured equilibria, ωB97M-V's net reactions are 28 kJ/mol (109%) too favourable for the four in which HF replaces a borate's OH, and 6 (47%) off on average for the rest. Against the NBS tables (Wagman et al., J. Phys. Chem. Ref. Data 11, Suppl. 2, 1982), ωB97M-V in SMD hydrates a lone HF 14 kJ/mol (43%) too weakly, and a water 4 kJ/mol (16%) too strongly, which by itself makes the side with HF too high.", "smiles": "F + [GeH3][SiH2][GeH3] >> F[SiH]([GeH3])[GeH3] + [H][H]", "free_energy_at_25_C_kJ_per_mol": {"ωB97M-V": -76.9, "PBE0-D3(BJ)": -67.0, "r²SCAN-D4": -81.6, "LC-ωPBE-D3(BJ)": -71.3, "CCSD(T)": -74.5, "ωB97M-V in C-PCM": -79.7}, "energy_without_thermal_terms_by_ωB97M-V_kJ_per_mol": -72.6}, "other_saddles_or_held_points": {"about": "These are the structures' own B3LYP-D4 energies, with no thermal terms, above the reactants' complex. None is on the paths above.", "list": [{"between": ["the reactants' complex", "an adduct"], "is_a_saddle": true, "energy_kJ_per_mol": 72.8, "changing_bonds_ang": ["Si–F 2.07", "F–H 1.42", "O–H 1.04", "O–H 1.48", "O–H 1.05"]}, {"between": ["the products' complex", "an adduct"], "is_a_saddle": true, "energy_kJ_per_mol": 84.0, "changing_bonds_ang": ["Si–H 1.71", "H–H 1.07", "O–H 1.15"]}]}, "starts_in_the_search": 9746, "series": ["Si–H, with H or GeH₃ on the centre, in which what changes is the number of GeH₃ groups on the centre", "MH–H with two M′H₃ groups, in which what changes is the elements M and M′", "SiH(GeH₃)₂–H with each etchant"], "structures_ang": {"the separate cluster": ["Ge -1.961 -0.333 0.190", "Si 0.163 0.576 0.803", "Ge 1.845 -0.081 -0.761", "H -2.370 0.162 -1.212", "H -1.897 -1.874 0.157", "H -3.062 0.081 1.189", "H 0.534 0.108 2.167", "H 0.075 2.062 0.844", "H 1.973 -1.617 -0.805", "H 3.225 0.506 -0.394", "H 1.476 0.410 -2.177"], "the reactants' complex": ["Ge -0.236 -2.725 1.202", "Si -0.576 -0.452 1.865", "Ge 1.493 0.597 2.438", "H -1.219 0.300 0.758", "F -2.519 0.999 -1.979", "O -1.407 -1.083 -2.132", "O -1.089 2.723 -0.763", "O 1.233 2.049 -1.119", "O 1.208 -0.592 -1.691", "H 1.064 -2.867 0.383", "H -0.125 -3.647 2.433", "H -1.405 -3.225 0.323", "H -1.496 -0.411 3.034", "H 2.135 -0.091 3.660", "H 2.486 0.504 1.260", "H 1.291 2.090 2.775", "H -0.031 2.413 -0.895", "H -1.725 -1.702 -1.453", "H -2.019 0.043 -2.033", "H -0.435 -0.949 -1.951", "H -1.303 2.673 0.186", "H -1.677 2.047 -1.230", "H 1.268 1.072 -1.303", "H 1.771 2.189 -0.322", "H 1.750 -0.805 -2.469", "H 1.561 -1.148 -0.976"], "saddle 1": ["Ge -1.084 -2.256 -2.727", "Si -0.484 -0.726 -0.992", "Ge 1.220 0.904 -1.406", "H 0.777 -1.826 -0.683", "F -1.859 0.423 -1.300", "O 0.538 -0.101 2.787", "O 1.893 -1.755 1.250", "O -2.081 2.391 0.293", "O -0.100 2.364 1.742", "H -2.267 -1.773 -3.596", "H 0.124 -2.487 -3.662", "H -1.469 -3.632 -2.137", "H -0.960 -0.956 0.394", "H 0.663 2.293 -1.795", "H 2.124 1.100 -0.167", "H 2.137 0.427 -2.556", "H -2.041 1.613 -0.352", "H 0.970 0.040 3.647", "H -0.301 -0.547 2.998", "H 2.763 -1.363 1.053", "H 1.413 -1.111 1.867", "H 1.300 -1.784 0.239", "H -2.881 2.285 0.837", "H -1.197 2.357 0.945", "H 0.673 2.655 1.231", "H 0.129 1.464 2.089"], "the products' complex": ["Ge 2.468 0.064 -2.115", "Si 0.514 -1.222 -1.582", "Ge 0.193 -1.656 0.755", "H 3.099 -2.960 -0.857", "F -0.786 -0.323 -2.093", "O -1.737 0.502 3.333", "O 0.813 2.235 0.520", "O -2.932 0.778 -0.657", "O -1.656 1.971 1.217", "H 2.044 1.533 -2.322", "H 3.144 -0.447 -3.401", "H 3.477 -0.001 -0.955", "H 0.419 -2.471 -2.378", "H -1.311 -1.623 1.090", "H 0.915 -0.601 1.613", "H 0.756 -3.045 1.109", "H -3.428 1.395 -1.219", "H -2.574 0.590 3.818", "H -1.689 -0.436 3.081", "H 0.926 2.342 -0.439", "H 1.310 1.429 0.739", "H 2.853 -3.368 -1.452", "H -2.267 0.370 -1.243", "H -2.174 1.504 0.462", "H -1.697 1.380 2.050", "H -0.679 2.059 0.928"]}, "run_times": ["search by a learned potential (OrbMol-v2) plus a model of solvation (26 atoms): 867 s on 32 vCPUs (AMD EPYC).", "convergence of saddles, with the descents to their ends, by B3LYP-D4 in C-PCM water, in PySCF, 3 runs (26 atoms): 537 to 724 s each on 8 vCPUs (AMD EPYC).", "relaxation of the lowest candidates by B3LYP-D4 in C-PCM water, in PySCF, 2 runs (26 atoms): 457 to 553 s each on 8 vCPUs (AMD EPYC).", "vibrations by B3LYP-D4 in C-PCM water, in PySCF, 3 runs (26 atoms): 756 to 874 s each on 16 vCPUs (AMD EPYC).", "def2-TZVPD single points in PySCF, in four functionals in SMD water, and in ωB97M-V also in C-PCM and a vacuum, 10 runs (2 to 26 atoms): 5 to 889 s each on 4 vCPUs (AMD EPYC, Intel Xeon).", "search by a learned potential (OrbMol-v2) plus a model of solvation, 3 runs (11 to 15 atoms): 15 to 392 s each on 16 vCPUs (AMD EPYC, Intel Xeon).", "relaxation of the lowest candidates by B3LYP-D4 in C-PCM water, in PySCF, 5 runs (2 to 15 atoms): 12 to 165 s each on 4 vCPUs (AMD EPYC, Intel Xeon).", "vibrations by B3LYP-D4 in C-PCM water, in PySCF, 5 runs (2 to 15 atoms): 4 to 311 s each on 4 vCPUs (AMD EPYC).", "search by a learned potential (OrbMol-v2) plus a model of solvation, 2 runs (2 atoms): 11 to 13 s each on 4 vCPUs (AMD EPYC)."]}